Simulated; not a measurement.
{"formula": "Cu2PuBr6", "space_group": "P2_1/c", "property": "electric field gradients and quadrupole couplings", "method": {"name": "r²SCAN+U+rVV10 (U = 3 eV on Cu)", "program": "dft", "known_error": "In our tests on 74 crystals, none a known magnet or with a U, 83 quadrupole couplings lay typically 10% from the measured ones, but small ones can be far off, and in four salts with nearly degenerate d orbitals Fe's Mössbauer splittings were mostly 1.6 to 3 times too large."}, "notes": ["The gradients are for atoms at rest. Vzz is the tensor's principal value of largest size. A coupling is the size of eQVzz/h, for the isotope's tabulated quadrupole moment Q (Stone, IAEA, INDC(NDS)-0833, 2021). A site's number counts its element's sites in the structure's order.", "Spin–orbit coupling is left out, which can move the gradients at and beside Pu. In our tests it moved some heavy elements' by next to nothing, and Bi's in Bi₂Se₃ by over half.", "The gradients are those of the magnetic state, whose order, uneven filling of the orbitals or slight distortion can give a site a gradient or an asymmetry that the structure's symmetry forbids. Where it makes a site's atoms differ, the largest is given. An NQR line leaves out the hyperfine field of that order, which would split it.", "The remaining notes are on the crystal's structure and ground state.", "A partly filled 5f shell has several states in r²SCAN, and a calculation can end in one that is up to 0.1 eV per atom above the lowest, with another gap and another ranking of the magnetic orders.", "r²SCAN puts the filled 5f levels of plutonium too high and the empty ones too low, so the real gap may be much wider than r²SCAN's, as it was by 1.5 to 2 eV in our tests of three dioxides.", "r²SCAN+U+rVV10 can choose the wrong magnetic order, or give one to a crystal that really has none."], "caution": "Some of these results are doubtful; see the notes after them.", "values": {"sites": {"Cu": {"Vzz_1e21_V_per_m2": 1.45, "asymmetry": 0.91, "Vzz_axis": "at 81° to its shortest bond (to Br)", "isotope": "63Cu", "quadrupole_coupling_size_MHz": 7.71, "highest_NQR_line_MHz": 4.35}, "Pu": {"Vzz_1e21_V_per_m2": null}, "Br1": {"Vzz_1e21_V_per_m2": 15.5, "asymmetry": 0.78, "isotope": "79Br", "quadrupole_coupling_size_MHz": 116, "highest_NQR_line_MHz": 63.4}, "Br2": {"Vzz_1e21_V_per_m2": -16.5, "asymmetry": 0.56, "isotope": "79Br", "quadrupole_coupling_size_MHz": 123, "highest_NQR_line_MHz": 64.8}, "Br3": {"Vzz_1e21_V_per_m2": -15.9, "asymmetry": 0.85, "isotope": "79Br", "quadrupole_coupling_size_MHz": 119, "highest_NQR_line_MHz": 66.1}}}, "structure": {"cell": {"a": 6.433, "b": 6.732, "c": 13.167, "beta": 117.53}, "sites": [["Cu", "4e", 0.5493, 0.1541, 0.1548], ["Pu", "2a", 0, 0, 0], ["Br", "4e", 0.0644, 0.6786, 0.3274], ["Br", "4e", 0.2492, 0.1672, 0.4995], ["Br", "4e", 0.4162, 0.6813, 0.6627]], "relaxed_in": "r²SCAN+U+rVV10 (U = 3 eV on Cu)", "starting_structure": "a calculated one from the Alexandria database"}, "ground_state": {"method": "r²SCAN+U+rVV10", "program": "dft", "energy_above_hull_meV_per_atom": 6, "magnetic_order": "ferromagnetic", "kind_of_order_is_decided_in_this_method": false}, "notes_on_the_results": {"notes": ["In 10²¹ V/m², Vzz comes out as −18.8 (asymmetry 0.36) at Pu. That isn't given as a value, since the f shell may be partly filled, and this calculation can't be relied on for which of its orbitals are filled.", "By Löwdin's projections, Cu's d orbitals hold 9.86 electrons, and dxy + dx²−y² − (dxz + dyz)/2 − dz² is −0.03, with z along the axis of Vzz. These counts move charge from anions to cations, so they compare only between sites with like neighbours, and to about 0.03 electron. A positive imbalance makes Vzz more positive, but uneven p orbitals, which aren't counted, often outweigh it.", "Where the asymmetry is near 1, Vzz's sign and axis say little.", "The remaining notes are on the crystal's structure and ground state.", "The crystal's relaxation moved far from the starting structure.", "The crystal's strongest bonds, judged by their lengths, formed chains before its relaxation, and now form a three-dimensional network.", "The ground state's moments on plutonium are the spins alone, without the orbital moments that spin–orbit coupling brings. The real moments on plutonium, and their order, may be quite different, or they may vanish.", "The magnetic order is undecided, since the lowest states are too close to rank with confidence.", "The gap depends on the order: in r²SCAN+U+rVV10 and on the same k-points, another state, with opposed spins and no net moment, has a gap that is 0.08 eV wider."]}, "run_times": {"this_property": ["r²SCAN+U+rVV10 single point with electric field gradients (18 atoms, 96 k-points, spin-polarised): 3.1 min on 16 vCPUs (Intel Xeon).", "r²SCAN+U+rVV10 single point (18 atoms, 96 k-points, spin-polarised): 74 s on 16 vCPUs (AMD EPYC).", "Together these used 70 vCPU-minutes."]}}